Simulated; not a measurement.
{"formula": "Ba2Ag2AsP", "space_group": "P-6m2", "property": "lattice thermal conductivity", "of": {"temperature_K": 300}, "method": {"name": "the phonons' Boltzmann equation with three-phonon, four-phonon and isotope scattering, and wave-like tunnelling between branches, on forces from r²SCAN+rVV10", "program": "The DFT code, phono3py 4.13 and FourPhonon 1.3, with our own scripts for the force constants", "known_error": "In our test of r²SCAN near 300 K on 44 crystals that are bonded in three dimensions, it lay typically 13% above single crystals' measured values and 50% above polycrystals', and one in ten was off by a factor of 2."}, "notes": ["As and P are ordered here on sites with like surroundings, over which a real sample may mix them at random. The conductivity is the ordered model's. Scattering by disorder is left out, so the disordered alloy's may be several times lower, above all where it mixes unlike masses.", "The conductivity is a mean over directions, for the perfect lattice as it is at 0 K, whether or not that survives to this temperature.", "The force constants were fitted to the forces in 124 randomly displaced supercells, with Born charges found by perturbation theory with r²SCAN.", "The strongest bonds set the cubic forces' share, which says little of a loosely held atom.", "The carriers' medians are weighted by the heat that each mode carries, and that of the free path needn't be the product of the other two. These medians follow whichever modes still carry the heat, so more scattering can raise them.", "Branches are counted from the lowest at each wavevector.", "The phonons' mesh has 2,025 wavevectors, and a listed mode's share of the heat is that of all its equivalent wavevectors together. The modes nearest Γ also stand for the longer waves that the mesh misses, so their shares, and those of the lowest frequencies, depend on the mesh.", "Tunnelling between branches is in the conductivity, and is left out of the shares of the heat and of the medians.", "An element's sites are numbered in the order in which the structure lists them.", "Wavevectors q are in the reciprocal axes of the conventional cell."], "caution": "The crystal's structure or ground state is in some doubt; see the notes after the results.", "values": {"conductivity_W_per_m_K": 3.1, "conductivity_by_axis_W_per_m_K": {"a": 3.2, "b": 3.2, "c": 2.8}, "isotopically_pure_conductivity_W_per_m_K": 3.1, "conductivity_in_100_nm_grains_W_per_m_K": 2.3, "conductivity_by_axis_within_one_100_nm_grain_W_per_m_K": {"a": 2.4, "b": 2.4, "c": 2.0}, "frequency_below_which_heat_is_carried_in_100_nm_grains_cm-1": {"50%": 58, "90%": 101}, "percent_of_heat_by_the_lowest_three_branches_in_100_nm_grains": 56, "lattice_thermal_diffusivity_mm2_per_s": 2.0, "isochoric_heat_capacity_MJ_per_m3_K": 1.51, "heat_carriers": {"median_free_path_nm": 27, "median_speed_km_per_s": 2.0, "median_lifetime_ps": 12, "percent_of_heat_capacity_that_carries_half_the_heat": 2.0}, "frequency_below_which_heat_is_carried_cm-1": {"50%": 50, "90%": 94}, "percent_of_heat_by_frequency_cm-1": {"0 to 20": 11, "20 to 40": 24, "40 to 60": 27, "60 to 80": 20, "80 to 100": 10, "100 to 120": 4, "over 120": 4}, "percent_of_heat_by_branch": {"1": 19, "2": 18, "3": 27, "4": 7, "5": 9, "6": 4, "7 to 18": 16}, "modes_that_carry_the_most_heat": [{"branch": 3, "at": "q = (1/15, 0, 1/9)", "equivalent_wavevectors": 12, "frequency_cm-1": 28, "speed_km_per_s": 4.0, "lifetime_ps": 27, "percent_of_heat": 3.5}, {"branch": 3, "at": "q = (1/15, 0, 0)", "equivalent_wavevectors": 6, "frequency_cm-1": 24, "speed_km_per_s": 4.3, "lifetime_ps": 31, "percent_of_heat": 2.9}, {"branch": 3, "at": "q = (0, 0, 1/9)", "equivalent_wavevectors": 2, "frequency_cm-1": 14, "speed_km_per_s": 3.4, "lifetime_ps": 180, "percent_of_heat": 2.6}, {"branch": 1, "at": "q = (1/15, 0, 1/9)", "equivalent_wavevectors": 12, "frequency_cm-1": 15, "speed_km_per_s": 2.1, "lifetime_ps": 67, "percent_of_heat": 2.5}, {"branch": 2, "at": "q = (1/15, 0, 0)", "equivalent_wavevectors": 6, "frequency_cm-1": 14, "speed_km_per_s": 2.4, "lifetime_ps": 72, "percent_of_heat": 2.1}, {"branch": 3, "at": "q = (1/15, 1/15, 1/9)", "equivalent_wavevectors": 12, "frequency_cm-1": 44, "speed_km_per_s": 3.9, "lifetime_ps": 18, "percent_of_heat": 1.8}, {"branch": 3, "at": "q = (1/15, 0, 2/9)", "equivalent_wavevectors": 12, "frequency_cm-1": 37, "speed_km_per_s": 3.6, "lifetime_ps": 22, "percent_of_heat": 1.8}, {"branch": 2, "at": "q = (1/15, 0, 1/9)", "equivalent_wavevectors": 12, "frequency_cm-1": 17, "speed_km_per_s": 2.3, "lifetime_ps": 37, "percent_of_heat": 1.6}], "heat_capacity_weighted_anharmonic_linewidth_percent_of_frequency": 1.6, "cubic_forces_at_classical_thermal_displacements_percent_of_harmonic": 21, "four_phonon_percent_of_heat_carrying_phonons_scattering": 11, "tunnelling_percent_of_conductivity": 3}, "structure": {"cell": {"a": 4.548, "c": 8.881}, "sites": [["Ba", "2g", 0, 0, 0.2468], ["Ag", "1c", "1/3", "2/3", 0], ["Ag", "1f", "2/3", "1/3", 0.5], ["As", "1d", "1/3", "2/3", 0.5], ["P", "1e", "2/3", "1/3", 0]], "relaxed_in": "r²SCAN+rVV10", "starting_structure": "a calculated one from the Open Quantum Materials Database"}, "ground_state": {"method": "r²SCAN+rVV10", "program": "dft", "energy_above_hull_meV_per_atom": 4, "magnetic_order": "none"}, "notes_on_the_results": {"notes": ["The conductivity would be 15% higher without four-phonon scattering, and 1% lower in the relaxation-time approximation.", "Our own correction for the longest sound waves, which phono3py's mesh samples poorly, gives 7% of the conductivity.", "The grains' walls are taken to scatter every phonon. The conductivity in grains includes 0.09 W/(m K) of tunnelling, which was calculated again with the walls' scattering added to the modes' widths. The values by axis within one grain include tunnelling.", "By the fitted force constants, the lowest optical mode at Γ is 71 cm⁻¹, moving the atoms mostly perpendicular to c, with 51% of its kinetic energy on Ba and 39% on Ag (21% on Ag1 and 18% on Ag2); and the lowest mode of the waves that double the cell, at A, is 39 cm⁻¹, moving the atoms mostly perpendicular to c, with 44% of its kinetic energy on Ba, 35% on Ag (35% on Ag2) and 21% on As. Under 40 cm⁻¹ the fit can be off by tens of cm⁻¹, and can hide a weak instability. A mode can be low because its atoms are heavy, so these shares needn't show which atom is held most loosely.", "A separate calculation of its harmonic spectrum, by frozen waves, found no imaginary mode at its own wavevectors.", "The remaining notes are on the crystal's structure and ground state.", "In r²SCAN+rVV10, a gap as narrow as this crystal's is often half the real one, or less."]}, "run_times": {"this_property": ["Drawing of randomly displaced supercells: 1 s on 4 vCPUs (AMD EPYC).", "r²SCAN+rVV10 single point, 128 runs: from 7 s (18 atoms, 36 k-points) to 39 s (30 atoms, 36 k-points) on 16 vCPUs, summing to 37 min.", "r²SCAN DFPT permittivity and Born charges with their ground state (6 atoms, 320 k-points, further k-points of its own for the field's response): 43 s on 16 vCPUs (AMD EPYC).", "phono3py and FourPhonon, phonon Boltzmann transport with three-phonon scattering and randomly sampled four-phonon processes, after a fit of force constants to given forces (6 atoms, 2,025 three-phonon q-points): 2.9 min on 16 vCPUs (AMD EPYC).", "Together these used 11 vCPU-hours."]}}